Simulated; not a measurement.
{"formula": "Sr5Te4S", "space_group": "I4/mmm", "property": "orbital make-up of the electronic states", "method": {"name": "r²SCAN+rVV10, with Löwdin's projections of the states", "program": "our DFT code", "known_error": "In our tests on 61 crystals, our DFT code and VASP agreed within 0.05 eV on a centre and 1 point on a share nine times in ten, but another choice of orbitals often changes a share by 10 to 60% of itself, and typically moves a centre by 0.1 eV, or by 0.3 for an early metal's d and 0.7 for a metal's p."}, "notes": ["Our DFT code projects the states on free atoms' orbitals, made orthogonal by Löwdin's method, and our own script averages over energy, so counts and shares are approximate.", "A shell's centre is the mean energy of the middle 80% of its filled states, over all its element's atoms, and its marks are the means around their 10% and 90% points. Its count includes its share of the bonds, so a formally empty shell has one too.", "Energies are from the valence-band top, and states are counted down to −17 eV. A shell may have gaps between its marks, so its centre is a mean and needn't be a level. Weight in a distant band can pull a mark far out, and the centre too.", "The shares of the highest filled and the lowest empty state are means over any states that are degenerate with them. Those within 0.3 eV can differ, since a flatter band nearby can outweigh that state.", "The rest of the states lies in shells that aren't named, such as most elements' outer s, or in no orbital, as between the atoms. Most metals' empty p shells aren't projected on, so their neighbours' counts and shares take in part of that weight.", "The empty d shell of Sr is projected on for the shares, and not for the counts.", "The d shell of Sr is wide enough to take in part of the neighbours' states, so its weight in the filled states can be too high.", "These states are calculated without spin–orbit coupling, which would split Te 5p.", "The remaining notes are on the crystal's structure and ground state.", "The gap in r²SCAN+rVV10 is typically 20 to 30% too narrow, by our tests.", "With spin–orbit coupling a gap in r²SCAN+rVV10 is usually too narrow, so it needn't be nearer the real one than the gap without."], "values": {"filled_shells": {"Te 5s": {"electrons_per_atom": 1.8, "centre_eV": -9.77, "lower_mark_eV": -10.0, "upper_mark_eV": -9.6}, "Te 5p": {"electrons_per_atom": 5.4, "centre_eV": -1.34, "lower_mark_eV": -2.3, "upper_mark_eV": -0.7}, "S 3p": {"electrons_per_atom": 5.4, "centre_eV": -1.65, "lower_mark_eV": -2.4, "upper_mark_eV": -1.1}}, "shares_within_0.3_eV_of_the_valence_band_top_percent": {"Te 5p": 89, "Sr 4d": 6, "S 3p": 3, "the rest": 1}, "shares_within_0.3_eV_of_the_conduction_band_bottom_percent": {"Sr 4d": 95, "Te 5p": 2, "the rest": 3}, "shares_of_the_highest_filled_state_percent": {"Te 5p": 96, "S 3p": 2, "Sr 4d": 1, "the rest": 1}, "shares_of_the_lowest_empty_state_percent": {"Sr 4d": 97, "the rest": 3}}, "structure": {"cell": {"a": 4.643, "c": 32.65}, "sites": [["Sr", "2a", 0, 0, 0], ["Sr", "4e", 0, 0, 0.2001], ["Sr", "4e", 0, 0, 0.407], ["Te", "4e", 0, 0, 0.0985], ["Te", "4e", 0, 0, 0.3025], ["S", "2b", 0, 0, 0.5]], "relaxed_in": "r²SCAN+rVV10", "starting_structure": "a calculated one from the Alexandria database"}, "ground_state": {"method": "r²SCAN+rVV10", "program": "our DFT code", "energy_above_hull_meV_per_atom": 44, "magnetic_order": "none"}, "run_times": {"this_property": ["Our DFT code, r²SCAN+rVV10 single point with density of states, 2 runs (10 atoms, 6×6×6 k-mesh, 12×12×12 k-mesh for the density of states): 33 to 43 s each on 16 vCPUs (AMD EPYC).", "Of these, the runs added for the analysis of the shells (methods run: r²SCAN+rVV10) used 8.8 vCPU-minutes.", "Of these, the runs added for the analysis of the band edges (methods run: r²SCAN+rVV10) used 11 vCPU-minutes.", "A calculation may also rest on runs that weren't added for it."]}}